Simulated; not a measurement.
{"formula": "Co2TiSn", "space_group": "Fm-3m", "property": "orbital make-up of the electronic states", "method": {"name": "r²SCAN, with Löwdin's projections of the states", "program": "our DFT code", "known_error": "In our tests on 61 crystals, our DFT code and VASP agreed within 0.05 eV on a centre and 1 point on a share nine times in ten, but another choice of orbitals often changes a share by 10 to 60% of itself, and typically moves a centre by 0.1 eV, or by 0.3 for an early metal's d and 0.7 for a metal's p."}, "notes": ["Our DFT code projects the states on free atoms' orbitals, made orthogonal by Löwdin's method, and our own script averages over energy, so counts and shares are approximate.", "A shell's centre is the mean energy of the middle 80% of its filled states, over all its element's atoms, and its marks are the means around their 10% and 90% points. Its count includes its share of the bonds, so a formally empty shell has one too.", "Energies are from the Fermi level, and states are counted down to −12 eV, or −17 for Ti 3d, Sn 5s and Sn 5p. A shell may have gaps between its marks, so its centre is a mean and needn't be a level. Weight in a distant band can pull a mark far out, and the centre too.", "Densities of states are of both spins, and are converged to about 5%, except beside narrow peaks and in dips. Those at the Fermi level are averaged over about 0.1 eV, so beside a steep edge they take in its tail.", "The rest of the states lies in shells that aren't named, such as most elements' outer s, or in no orbital, as between the atoms. Most metals' empty p shells aren't projected on, so their neighbours' counts and shares take in part of that weight.", "These states are calculated without spin–orbit coupling, which would split Sn 5p.", "The remaining notes are on the crystal's structure and ground state.", "r²SCAN can give a metal moments that are too large, or that the real one lacks, and can choose the wrong order."], "values": {"filled_shells": {"Co 3d": {"electrons_per_atom": 7.9, "centre_eV": -2.15, "lower_mark_eV": -3.8, "upper_mark_eV": -0.9}, "Ti 3d": {"electrons_per_atom": 3.0, "centre_eV": -2.3, "lower_mark_eV": -5.0, "upper_mark_eV": -0.6}, "Sn 5s": {"electrons_per_atom": 1.3, "centre_eV": -8.91, "lower_mark_eV": -10.2, "upper_mark_eV": -5.2}, "Sn 5p": {"electrons_per_atom": 3.3, "centre_eV": -4.08, "lower_mark_eV": -6.0, "upper_mark_eV": -1.4}}, "states_at_the_fermi_level_per_eV_per_atom": 0.21, "mean_states_per_eV_per_atom_in_ranges_from_the_fermi_level": {"−1.5 to 0 eV": 0.96, "−0.3 to 0 eV": 0.27, "0 to 0.3 eV": 0.16, "0 to 1.5 eV": 0.8}, "shares_at_the_fermi_level_percent": {"Ti 3d": 48, "Co 3d": 31, "Sn 5p": 11, "Sn 5s": 1, "the rest": 9}, "states_at_the_fermi_level_per_eV_per_atom_of_its_element": {"Co 3d": 0.13, "Ti 3d": 0.41, "Sn 5s": 0.006, "Sn 5p": 0.092}}, "structure": {"cell": {"a": 6.056}, "sites": [["Co", "8c", 0.25, 0.25, 0.25], ["Ti", "4a", 0, 0, 0], ["Sn", "4b", 0.5, 0.5, 0.5]], "relaxed_in": "r²SCAN", "starting_structure": "a measured one from the Crystallography Open Database"}, "ground_state": {"method": "r²SCAN", "program": "our DFT code", "energy_above_hull_meV_per_atom": 0, "magnetic_order": "ferromagnetic"}, "notes_on_the_results": {"notes": ["Within 1.5 eV of the Fermi level the density of states, per eV and atom and averaged over about 0.1 eV, is highest (2.85) at +1.30 eV. Within 1.5 eV of the Fermi level it is lowest (0.13) at +0.40 eV."]}, "run_times": {"this_property": ["Our DFT code, r²SCAN single point with density of states (4 atoms, 10×10×10 k-mesh, 19×19×19 k-mesh for the density of states, spin-polarised): 41 s on 4 vCPUs (AMD EPYC)."]}}